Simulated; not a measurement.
{"formula": "ScRh3Ga2", "space_group": "P-3m1", "property": "relaxed structure and formation energy", "method": {"name": "r²SCAN", "program": "dft", "known_error": "On alloys and other crystals with few anions or none in our tests, it missed measured formation enthalpies by 0.05 eV per atom and volumes by 1.5% on average. Its competing phases and elements may have used one too. Put on one zero, their energies agreed within 0.13 meV per atom in nine of ten, but about one magnetic run in fifty ended in another state."}, "notes": ["A learned potential took the relaxation's first steps, and DFT finished it. No distortion of lower symmetry was looked for, except any that an order of spins or orbitals brings, so the crystal may be unstable against one.", "The hull is built from a list of measured and predicted phases of these elements, in the same method. Most of those were relaxed by a learned potential and then loosely by DFT, which in a few left the potential's cell as it was.", "In our tests the cohesive energies of 22 transition metals missed by 0.4 eV per atom on average, and a compound carries its elements' errors in proportion.", "The states at the Fermi level are averaged over about 0.1 eV.", "A label such as Rh1 counts that element's sites, in the structure's order.", "The formation energy is relative to hcp Sc (ferromagnetic in r²SCAN, unlike the real metal; the moments lower it by about 40 meV per atom), fcc Rh and α-Ga."], "caution": "Some of these results are doubtful; see the notes after them.", "values": {"formation_energy_eV_per_atom": -0.941, "energy_above_hull_meV_per_atom": 3, "cohesive_energy_eV_per_atom": 5.28, "band_gap_eV": 0.0, "states_at_fermi_level_per_eV_per_atom": 0.24, "unenhanced_sommerfeld_coefficient_mJ_per_K2_per_mol_of_atoms": 0.57, "density_g_per_cm3": 9.5, "volume_Å3_per_atom": 14.36, "magnetic_order": "none", "dimensions_of_bonding": 3, "is_polar": false, "nearest_neighbours_Å": {"Rh–Ga": 2.6, "Sc–Rh": 2.64}, "neighbours": {"Sc": "8 Rh (2 at 2.64 and 6 at 2.69 Å) and 6 Ga at 3.03 Å", "Rh1": "2 Sc at 2.64 Å, 6 Ga at 2.67 Å and 6 Rh at 3.01 Å", "Rh2": "5 Ga (1 at 2.60, 3 at 2.61 and 1 at 2.69 Å), 3 Sc at 2.69 Å and 3 Rh at 3.01 Å", "Ga": "8 Rh at 2.60 to 2.69 Å and 3 Sc at 3.03 Å"}, "shortest_distances_of_other_pairs_Å": {"Ga–Ga": 3.12}, "lowest_mixture_of_other_formulas": [{"formula": "ScRh4Ga3", "space_group": "R-3m", "share_of_atoms": 0.667, "formation_energy_eV_per_atom": -0.897, "structure_is_by_analogy": true}, {"formula": "ScRh2Ga", "space_group": "Fm-3m", "share_of_atoms": 0.333, "formation_energy_eV_per_atom": -1.038, "structure_is_from": "the Materials Project"}], "energy_above_that_mixture_meV_per_atom": 3}, "structure": {"cell": {"a": 4.339, "c": 5.285}, "sites": [["Sc", "1a", 0, 0, 0], ["Rh", "1b", 0, 0, 0.5], ["Rh", "2d", "1/3", "2/3", 0.1849], ["Ga", "2d", "1/3", "2/3", 0.6763]], "relaxed_in": "r²SCAN", "before_relaxation": {"source": "a guess, made by putting other elements into another crystal's structure, and relaxing or resizing it with learned potentials", "space_group": "P-3m1", "cell": {"a": 4.349, "c": 5.292}, "sites": [["Sc", "1a", 0, 0, 0], ["Rh", "1b", 0, 0, 0.5], ["Rh", "2d", "1/3", "2/3", 0.1866], ["Ga", "2d", "1/3", "2/3", 0.68]]}}, "notes_on_the_results": {"notes": ["Learned potentials relaxed some other structures of this formula and put them higher, and DFT didn't calculate them, so one may still be lower. The nearest is in space group Cmmm, and is estimated to lie about 40 meV per atom higher.", "The relaxed crystal is itself among the listed phases, one built by analogy with a form of ScRh₃In₂.", "No lower state came from starting with parallel spins.", "Its electrons could fill whole bands, but these overlap the next by at least 1.38 eV."]}, "run_times": {"relaxation_and_ground_state": ["The learned potential PET-MAD, first guess at the structure, which DFT may not use (6 atoms): 14 s on 4 vCPUs (Intel Xeon).", "r²SCAN single point, 5 runs (6 atoms): from 5 s (448 k-points, light settings) to 11 s (448 k-points, spin-polarised, light settings) on 4 vCPUs (AMD EPYC), summing to 44 s.", "r²SCAN relaxation (6 atoms, 525 k-points, 6 steps): 19 s on 4 vCPUs (AMD EPYC).", "r²SCAN relaxation (6 atoms, 1,152 k-points, 4 steps): 17 s on 16 vCPUs (AMD EPYC).", "r²SCAN single point with band energies (6 atoms, 486 k-points, bands at 250 k-points): 16 s on 4 vCPUs (AMD EPYC).", "Together these used 11 vCPU-minutes."]}}